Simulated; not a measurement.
{"formula": "Li6Gd(BO3)3", "space_group": "P2_1/c", "property": "effective masses", "method": {"name": "r²SCAN without spin–orbit coupling or phonons, as the bare bands' conductivity masses, averaged over each edge's carriers at 300 K", "program": "The DFT code and BoltzTraP2 26.3.1"}, "notes": ["A carrier's mass is the harmonic mean over directions.", "The distance to the next band is the least at one k-point, among the states within 0.1 eV of the edge.", "Spin–orbit coupling on its heavy atoms can change the masses markedly.", "The moments are held in their order, which a real crystal may have lost at 300 K. Another order, even of nearly the same energy, can halve or double a heavy mass.", "Values are capped at 50 mₑ. A heavier mass is only rough, and the interpolation's noise can make it far too light.", "The remaining notes are on the crystal's structure and ground state.", "The gap in r²SCAN is typically 20 to 30% too narrow, by our tests.", "r²SCAN can choose the wrong magnetic order, or give one to a crystal that really has none."], "caution": "Some of these results are doubtful; see the notes after them.", "values": {"electron_mass_mₑ": "over 50", "electron_masses_by_direction_mₑ": {"at 7° from c": "over 50", "at 7° from the normal to the bc plane": "over 50", "along b": "over 50"}, "electron_density_of_states_mass_mₑ": 41, "effective_density_of_conduction_states_at_300_K_per_cm3": 6.5e+21, "conduction_bottom_at": "Γ", "distance_to_the_next_conduction_band_of_its_spin_eV": 0.0, "hole_mass_mₑ": 2.6, "hole_masses_by_direction_mₑ": {"along b": 1.5, "at 5° from the normal to the bc plane": 3.1, "at 5° from c": 6.5}, "hole_density_of_states_mass_mₑ": 2.8, "effective_density_of_valence_states_at_300_K_per_cm3": 1.1e+20, "valence_top_at": "Γ", "distance_to_the_next_valence_band_of_its_spin_eV": 0.0}, "structure": {"cell": {"a": 7.207, "b": 16.4, "c": 6.672, "beta": 105.39}, "sites": [["Li", "4e", 0.0588, 0.2042, 0.0479], ["Li", "4e", 0.0463, 0.5298, 0.1704], ["Li", "4e", 0.1933, 0.0346, 0.0556], ["Li", "4e", 0.2141, 0.7056, 0.8664], ["Li", "4e", 0.362, 0.5518, 0.9193], ["Li", "4e", 0.4288, 0.5031, 0.3243], ["Gd", "4e", 0.4194, 0.1898, 0.8477], ["B", "4e", 0.058, 0.1142, 0.6882], ["B", "4e", 0.2121, 0.6199, 0.4981], ["B", "4e", 0.4158, 0.1344, 0.3382], ["O", "4e", 0.0351, 0.5874, 0.4126], ["O", "4e", 0.0738, 0.1971, 0.726], ["O", "4e", 0.1072, 0.5772, 0.9245], ["O", "4e", 0.221, 0.0676, 0.7707], ["O", "4e", 0.2368, 0.7015, 0.5544], ["O", "4e", 0.3472, 0.1839, 0.1667], ["O", "4e", 0.3777, 0.5729, 0.538], ["O", "4e", 0.4135, 0.0521, 0.3236], ["O", "4e", 0.5035, 0.6728, 0.9733]], "relaxed_in": "r²SCAN", "starting_structure": "a measured one from the Crystallography Open Database"}, "ground_state": {"method": "r²SCAN", "program": "dft", "energy_above_hull_meV_per_atom": 6, "magnetic_order": "antiferromagnetic", "kind_of_order_is_decided_in_this_method": false}, "notes_on_the_results": {"notes": ["Electrons, whose edge lies at Γ: 940 mₑ at 7° from c, 3300 at 7° from the normal to the bc plane and 9100 along b, with a harmonic mean of 2000. Their density-of-states mass, with all bands and valleys, is 40.6 mₑ. Two bands of one spin meet at the edge, to within 5 meV.", "The conduction bottom is probably gadolinium's empty 4f level, as it chiefly was in 161 of the 162 similar crystals with such heavy electrons whose edges we analysed. The electrons' masses then depend strongly on where that level falls, and in one repeat a second code's was nearly three times as heavy.", "The remaining notes are on the crystal's structure and ground state.", "The magnetic order is undecided, since the lowest states are too close to rank with confidence.", "The gap depends on the order: in r²SCAN and on the same k-points, another state, with a net moment of 3.5 μB per formula unit, has a gap that is 0.06 eV narrower."], "on_the_method": {"known_error": "We have no test on magnets or on bands as narrow as its electrons', whose masses depend strongly on the functional, and whose real carriers often hop as small polarons."}}, "run_times": {"this_property": ["r²SCAN single point with band energies, 10 runs (76 atoms, 60 k-points, spin-polarised): from 82 s (bands at 1 k-point) to 6.5 min (bands at 160 k-points) on 16 vCPUs (AMD EPYC), summing to 46 min.", "BoltzTraP2, band interpolation and Boltzmann transport (76 atoms, 42 bands, 498 irreducible k-points): 21 s on 4 vCPUs (AMD EPYC).", "Together these used 12 vCPU-hours."]}}